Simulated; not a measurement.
{"formula": "Zn(N3)2", "space_group": "C2", "property": "relaxed structure and formation energy", "method": {"name": "r²SCAN", "program": "dft", "known_error": "On compounds other than oxides and halides in our tests, it missed measured formation enthalpies by 0.06 eV per atom and volumes by 1.6% on average. Its competing phases and elements may have used one too. Put on one zero, their energies agreed within 0.13 meV per atom in nine of ten, but about one magnetic run in fifty ended in another state."}, "notes": ["The hull is built from a list of measured and predicted phases of these elements, in the same method. Most of those were relaxed by a learned potential and then loosely by DFT, which in a few left the potential's cell as it was.", "A label such as N1 counts that element's sites, in the structure's order.", "The formation energy is relative to hcp Zn and N₂ molecules.", "r²SCAN makes azides too stable beside N₂. In our tests without dispersion, 11 metal azides all came out below their measured formation enthalpies (Gray and Waddington, 1956, Proc. R. Soc. Lond. A 235, 106), by 0.5 to 1.1 eV for each N₃ group. So an azide can seem stable though the real one would release energy by giving off N₂.", "The gap in r²SCAN is typically 20 to 30% too narrow, by our tests."], "values": {"formation_energy_eV_per_atom": 0.395, "energy_above_hull_meV_per_atom": 415, "cohesive_energy_eV_per_atom": 3.92, "band_gap_eV": 3.97, "gap_is_direct": false, "least_direct_gap_eV": 4.0, "density_g_per_cm3": 2.52, "volume_Å3_per_atom": 14.09, "magnetic_order": "none", "dimensions_of_bonding": 3, "is_polar": true, "nearest_neighbours_Å": {"N–N": 1.13, "Zn–N": 1.97}, "neighbours": {"Zn": "4 N (2 at 1.97, 1 at 2.00 and 1 at 2.04 Å) [ZnN₄ tetrahedron, angles 100 to 120°; 3 more N at 2.73 to 2.81 Å]", "N1 and N6": "1 N at 1.13 to 1.14 Å", "N2, N4 and N7": "2 N at 1.13 to 1.22 Å (175 to 180° apart)", "N3 and N8": "1 N at 1.22 Å and 2 Zn at 1.97 to 2.04 Å", "N5": "1 N at 1.17 Å and 1 Zn at 1.97 Å (N–N–Zn 137°)"}, "shortest_distances_of_other_pairs_Å": {"Zn–Zn": 3.53}, "lowest_mixture_of_other_formulas": [{"formula": "N2", "space_group": "Pa-3", "share_of_atoms": 0.762, "formation_energy_eV_per_atom": -0.016, "structure_is_from": "the Materials Project"}, {"formula": "Zn3N2", "space_group": "Ia-3", "share_of_atoms": 0.238, "formation_energy_eV_per_atom": -0.029, "structure_is_from": "the Materials Project"}], "energy_above_that_mixture_meV_per_atom": 415}, "measured": ["Measured on Zn(N3)2 (phase not stated): formation enthalpy 52 kcal/mol, or 0.322 eV/atom (298.15 K).", "Measured on Zn(N3)2 (phase not stated): formation enthalpy 52 kcal/mol (298.15 K).", "Measured on Zn(N3)2 (phase not stated): formation enthalpy 0.315 eV/atom."], "structure": {"cell": {"a": 10.97, "b": 5.635, "c": 7.185, "beta": 117.37}, "sites": [["Zn", "4c", 0.1412, 0, 0.931], ["N", "2a", 0, 0.4399, 0], ["N", "2a", 0, 0.641, 0], ["N", "2a", 0, 0.8579, 0], ["N", "2b", 0, 0.1806, 0.5], ["N", "4c", 0.0848, 0.1899, 0.6738], ["N", "4c", 0.1555, 0.6727, 0.4965], ["N", "4c", 0.1875, 0.6871, 0.6706], ["N", "4c", 0.2191, 0.7072, 0.856]], "relaxed_in": "r²SCAN", "before_relaxation": {"source": "a calculated one from the Materials Cloud three-dimensional crystals database, as copied in the data set Massive Atomic Diversity", "space_group": "C2", "cell": {"a": 11.051, "b": 5.521, "c": 6.99, "beta": 114.55}, "sites": [["Zn", "4c", 0.1412, 0, 0.9325], ["N", "2a", 0, 0.4203, 0], ["N", "2a", 0, 0.6272, 0], ["N", "2a", 0, 0.8484, 0], ["N", "2b", 0, 0.1745, 0.5], ["N", "4c", 0.0849, 0.1838, 0.6702], ["N", "4c", 0.1617, 0.6625, 0.4915], ["N", "4c", 0.193, 0.6802, 0.6687], ["N", "4c", 0.2236, 0.7046, 0.8566]]}}, "notes_on_the_results": {"notes": ["DFT reaches this structure both by itself and after a learned potential has taken the relaxation's first steps. No distortion of lower symmetry was looked for, except any that an order of spins or orbitals brings, so the crystal may be unstable against one.", "Through its 4 N, Zn shares corners with 3 Zn (Zn–N–Zn 123 to 133°).", "Another structure of this formula, one from the Materials Project in space group P2_1/c, lies 2 meV per atom above the crystal, which counts as a tie, and its volume is about 2% smaller.", "No moments survive from a start with parallel spins.", "The band gap is indirect, from the zone-boundary point k = (1, 0, 0) to Γ. The least direct gap lies at the zone-boundary point k = (1, 0, 0). Here k is in the reciprocal axes of the conventional cell."]}, "run_times": {"relaxation_and_ground_state": ["r²SCAN single point, 3 runs (14 atoms): from 8 s (48 k-points, spin-polarised) to 15 s (192 k-points) on 4 vCPUs (AMD EPYC), summing to 32 s.", "r²SCAN relaxation (14 atoms, 48 k-points, 9 steps): 6 s on 16 vCPUs (AMD EPYC).", "r²SCAN relaxation (14 atoms, 36 k-points, 7 steps): 12 s on 4 vCPUs (Intel Xeon 6975P-C).", "r²SCAN single point with band energies (14 atoms, 48 k-points, bands at 88 k-points): 7 s on 16 vCPUs (AMD EPYC).", "r²SCAN single point with band energies (14 atoms, 48 k-points, bands at 10 k-points): 6 s on 4 vCPUs (AMD EPYC).", "Together these used 6.8 vCPU-minutes."]}}